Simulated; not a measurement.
{"formula": "Ra2CuScO4", "space_group": "P4/mmm", "property": "electric field gradients and quadrupole couplings", "method": {"name": "r²SCAN", "program": "dft", "known_error": "In our tests on 74 crystals, 83 quadrupole couplings of various elements lay typically 10% from the measured ones, and within 25% four times in five, though small ones can be far off."}, "notes": ["The gradients are for atoms at rest. Vzz is the tensor's principal value of largest size. A coupling is the size of eQVzz/h, for the isotope's tabulated quadrupole moment Q (Stone, IAEA, INDC(NDS)-0833, 2021). A site's number counts its element's sites in the structure's order.", "We haven't compared a gradient at Ra with measurement, so the known error doesn't cover it.", "The values leave out spin–orbit coupling.", "The remaining notes are on the crystal's structure and ground state.", "Nearly all the compounds of Ra from which the hull is built are copies of like elements' compounds, so a missing competing phase is likelier than usual.", "r²SCAN puts Cu's and Ag's filled d levels too high, so such a compound's gap is typically 0.8 to 1.5 eV too narrow, and can close."], "structure": {"cell": {"a": 4.202, "c": 7.979}, "sites": [["Ra", "2g", 0, 0, 0.2608], ["Cu", "1c", 0.5, 0.5, 0], ["Sc", "1d", 0.5, 0.5, 0.5], ["O", "2e", 0, 0.5, 0.5], ["O", "2h", 0.5, 0.5, 0.2245]], "relaxed_in": "r²SCAN", "starting_structure": "a calculated one, made by putting other elements into a structure from the Materials Project or the Crystallography Open Database, with its cell estimated from like compounds, by learned potentials and a fit to DFT's volumes"}, "values": {"sites": {"Ra": {"Vzz_1e21_V_per_m2": 36.2, "asymmetry": 0.0}, "Cu": {"Vzz_1e21_V_per_m2": -10.6, "asymmetry": 0.0, "Vzz_axis": "along c (towards a neighbouring O)", "isotope": "63Cu", "quadrupole_coupling_size_MHz": 56.6, "highest_NQR_line_MHz": 28.3}, "Sc": {"Vzz_1e21_V_per_m2": 4.87, "asymmetry": 0.0, "isotope": "45Sc", "quadrupole_coupling_size_MHz": 25.9, "highest_NQR_line_MHz": 5.55}, "O1": {"Vzz_1e21_V_per_m2": -0.82, "asymmetry": 0.14, "isotope": "17O", "quadrupole_coupling_size_MHz": 0.507, "highest_NQR_line_MHz": 0.151}, "O2": {"Vzz_1e21_V_per_m2": 6.14, "asymmetry": 0.0, "isotope": "17O", "quadrupole_coupling_size_MHz": 3.8, "highest_NQR_line_MHz": 1.14}}}, "ground_state": {"method": "r²SCAN", "program": "dft", "energy_above_hull_meV_per_atom": 0, "magnetic_order": "none"}, "notes_on_the_results": {"notes": ["By Löwdin's projections, Cu's d orbitals hold 9.57 electrons, and dxy + dx²−y² − (dxz + dyz)/2 − dz² is +0.35, with z along the axis of Vzz. These counts move charge from anions to cations, so they compare only between sites with like neighbours, and to about 0.03 electron. A positive imbalance makes Vzz more positive, but uneven p orbitals, which aren't counted, often outweigh it."]}, "run_times": {"this_property": ["r²SCAN single point with electric field gradients (8 atoms, 294 k-points): 22 s on 4 vCPUs (Intel Xeon).", "r²SCAN single point (8 atoms, 294 k-points): 23 s on 4 vCPUs (Intel Xeon).", "Together these used 3.0 vCPU-minutes."]}}